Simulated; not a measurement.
{"formula": "Sc6Co5Ru", "space_group": "Immm", "property": "electric field gradients and quadrupole couplings", "method": {"name": "r²SCAN", "program": "dft", "known_error": "In our tests on 74 crystals, none a known magnet or with a U, 83 quadrupole couplings lay typically 10% from the measured ones, but small ones can be far off, and in four salts with nearly degenerate d orbitals Fe's Mössbauer splittings were mostly 1.6 to 3 times too large."}, "notes": ["The gradients are for atoms at rest. Vzz is the tensor's principal value of largest size. A coupling is the size of eQVzz/h, for the isotope's tabulated quadrupole moment Q (Stone, IAEA, INDC(NDS)-0833, 2021). A site's number counts its element's sites in the structure's order.", "The gradients are those of the magnetic state, whose order, uneven filling of the orbitals or slight distortion can give a site a gradient or an asymmetry that the structure's symmetry forbids. Where it makes a site's atoms differ, the largest is given. An NQR line leaves out the hyperfine field of that order, which would split it.", "The remaining notes are on the crystal's structure and ground state.", "r²SCAN puts the magnetic metals Cr, Fe and Co too low in energy beside many of their compounds, so one that has been made can seem unstable, most of all where that element is among its competing phases.", "r²SCAN can give a metal moments that are too large, or that the real one lacks, and can choose the wrong order."], "caution": "Some of these results are doubtful; see the notes after them.", "values": {"sites": {"Sc1": {"Vzz_1e21_V_per_m2": 1.21, "asymmetry": 0.69, "Vzz_axis": "at 77° to its shortest bond (to Co)", "isotope": "45Sc", "quadrupole_coupling_size_MHz": 6.43, "highest_NQR_line_MHz": 1.31}, "Sc2": {"Vzz_1e21_V_per_m2": 1.17, "asymmetry": 0.66, "Vzz_axis": "at 54° to its shortest bond (to Co)", "isotope": "45Sc", "quadrupole_coupling_size_MHz": 6.2, "highest_NQR_line_MHz": 1.27}, "Co1": {"Vzz_1e21_V_per_m2": -1.52, "asymmetry": 0.99, "isotope": "59Co", "quadrupole_coupling_size_MHz": 15.5, "highest_NQR_line_MHz": 2.96}, "Co2": {"Vzz_1e21_V_per_m2": -0.89, "asymmetry": 0.0, "isotope": "59Co", "quadrupole_coupling_size_MHz": 9.0, "highest_NQR_line_MHz": 1.93}, "Co3": {"Vzz_1e21_V_per_m2": 1.29, "asymmetry": 0.82, "isotope": "59Co", "quadrupole_coupling_size_MHz": 13.1, "highest_NQR_line_MHz": 2.6}, "Ru": {"Vzz_1e21_V_per_m2": 1.07, "asymmetry": 0.86, "isotope": "101Ru", "quadrupole_coupling_size_MHz": 11.9, "highest_NQR_line_MHz": 3.22}}}, "structure": {"cell": {"a": 4.441, "b": 6.33, "c": 13.337}, "sites": [["Sc", "4g", 0, 0.2496, 0], ["Sc", "8l", 0, 0.25, 0.3333], ["Co", "2b", 0, 0.5, 0.5], ["Co", "4i", 0, 0, 0.167], ["Co", "4j", 0.5, 0, 0.3328], ["Ru", "2c", 0.5, 0.5, 0]], "relaxed_in": "r²SCAN", "starting_structure": "a calculated one from the Alexandria database"}, "ground_state": {"method": "r²SCAN", "program": "dft", "energy_above_hull_meV_per_atom": 10, "magnetic_order": "antiferromagnetic"}, "notes_on_the_results": {"notes": ["At Co1, Co2, Co3 and Ru, a coarser mesh of k-points may change the gradient by up to a quarter, or by 0.04 × 10²¹ V/m² where it is small.", "Where the asymmetry is near 1, Vzz's sign and axis say little.", "The remaining notes are on the crystal's structure and ground state.", "In its magnetic order, a distortion strains the crystal by up to 1.2% and shifts atoms by up to 0.02 Å, which is averaged out in the structure that is given."]}, "run_times": {"this_property": ["r²SCAN single point with electric field gradients (24 atoms, 540 k-points, spin-polarised): 18 min on 32 vCPUs (Intel Xeon).", "r²SCAN single point with electric field gradients, 3 runs (24 atoms, spin-polarised): from 3.5 min (240 k-points) to 8.3 min (540 k-points) on 16 vCPUs (AMD EPYC), summing to 17 min.", "r²SCAN single point with electric field gradients, with its SCF unconverged (24 atoms, 540 k-points, spin-polarised): 21 min on 16 vCPUs (AMD EPYC).", "Together these used 20 vCPU-hours."]}}